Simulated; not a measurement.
{"material": "amorphous SiO₂/largely crystalline HfO₂ with an oxide layer of 75% Mg and 25% Ba", "family": "dipole layers between amorphous silica and largely crystalline hafnia", "design": {"dopant": "Mg", "codopant": "Ba", "share": 25}, "added_cations_1e14_per_cm2": {"Ba": 1.81, "Mg": 5.44}, "method": "Learned potentials made this structure. NEP89 quenched the two films, and PET-MAD relaxed them, and then, with every mass set to 25 u, melted the middle of the stack at 5000 K, held it at 3200 K for 4.5 ps, cooled it to 1400 K in 9 ps and then to 100 K, and relaxed it. r²SCAN at 500 eV (PAW, Γ point, dipole correction) then relaxed it for up to 12 steps, towards 0.12 eV/Å. Atoms tagged 0 stayed where the potentials put them, and those tagged 2 moved as one body. The undoped stacks' and crystalline oxides' values were calculated beforehand in the DFT code, with the same PAW files. A threshold shift is the vacuum step of a blank, which is the same stack with a layer of HfO₂, less this stack's.", "check_against_measurements": "This method missed its check: for six elements, differences between mean shifts were 0.32 V off, where 0.25 was allowed and predicting no change gives 0.44. That supports a large change's direction, and not its size. The other quantities are unchecked. No measured shift was compared for Ba.", "limits": "There is no silicon channel, gate metal or fixed charge, and the layer was put at the interface by hand. The potentials have no explicit long-range electrostatics. PET-MAD's energies favour large dipoles more than r²SCAN's do, so it probably exaggerates differences between layers. The slab's free faces can set its gap. The melt's height is fixed by an assumed volume for each oxide, which the added thickness mostly repeats.", "note": "This is one small glass. Its step scatters from glass to glass by 0.6 to 1.2 V, depending on the layer, so only the mean of many is a prediction. A state's shares are as the DFT code divides it among the atoms, and another division would give other shares.", "zero_of_the_shifts": "The blank only adds HfO₂ to HfO₂, which should shift nothing, yet its vacuum step lies 0.26 ± 0.05 V from that of the stack with no layer, for an unknown cause. So the zero of these shifts is unsure by about that much, and those from the blank were mostly more negative than the measured ones.", "threshold_shift_of_all_cells_V": {"mean": -0.705, "standard_error": 0.079, "cells": 128, "mean_from_the_stack_with_no_layer": -0.441}, "r2SCAN": {"vacuum_step_hafnia_less_silica_eV": 0.073, "slab_gap_eV": 3.75, "highest_filled_state_shares": {"O": 0.95, "Si": 0.0, "Hf": 0.04, "Mg": 0.01, "Ba": 0.01}, "lowest_empty_state_shares": {"O": 0.67, "Si": 0.18, "Hf": 0.08, "Mg": 0.06, "Ba": 0.02}, "threshold_shift_V": -1.363, "largest_force_left_eV_per_angstrom": 0.064, "dopants": {"Ba": {"effective_coordination_number": 5.89, "oxygen_bond_angstrom": 2.77, "share_of_its_oxygens_on_Si": 0.4, "share_of_its_oxygens_on_Hf": 0.7}, "Mg": {"effective_coordination_number": 4.03, "oxygen_bond_angstrom": 1.997, "share_of_its_oxygens_on_Si": 0.57, "share_of_its_oxygens_on_Hf": 0.61}}, "Si_O_Si_bridges": 42, "oxygens_on_one_Si": 12, "O_O_bonds": 0}, "structure_from_the_learned_potentials": {"cell_angstrom": [10.5, 10.5, 29.0], "elements": "O Si O Si O O O Si Si Si Si O O O O O O O Si O O O O O O O O Si Si O O O Si Si Si Si O O O O O Si O Si Si O O Si O O O Si Si Si O O Si O O O O O O O O O O Si Si O O Si O O O Hf Hf O O O O Hf Hf O O Hf O O O Hf Hf O Hf O O O O O O Hf Hf Hf O Hf Hf O O O O O O O O O Hf Hf Hf O O O O Hf Hf O O O Hf O O Hf O Hf Hf O Hf O O O O Hf O O O O Mg O Ba Mg Mg Mg O O Mg O O O O O Ba Mg", "tags": "0001110010001000011100110010001011000011000011100001111111001111101111101221112211222212211111211122221112111111111222212222221111212121221222221111111111111111", "positions_angstrom": [[5.39, 8.342, 6.006], [2.246, 3.444, 6.09], [2.34, 6.485, 8.074], [3.139, 0.302, 13.755], [8.933, 5.133, 10.829], [4.321, 1.242, 14.377], [1.194, 2.421, 5.372], [0.856, 8.887, 6.588], [7.83, 4.136, 10.184], [4.861, 2.137, 6.704], [2.404, 6.354, 6.445], [0.125, 1.775, 7.697], [9.969, 8.911, 10.166], [1.341, 10.381, 6.151], [5.27, 7.155, 8.321], [6.27, 3.005, 6.716], [5.158, 4.375, 8.565], [3.996, 5.403, 11.026], [3.628, 1.709, 9.64], [5.232, 8.654, 10.622], [3.773, 2.955, 5.797], [7.704, 4.504, 8.6], [10.166, 1.507, 11.678], [10.393, 7.203, 12.153], [3.962, 6.274, 6.076], [1.108, 8.76, 8.186], [1.93, 8.107, 10.542], [6.443, 4.4, 7.569], [5.823, 9.786, 6.62], [7.312, 9.922, 6.031], [8.125, 0.024, 10.746], [1.628, 7.661, 5.85], [5.733, 4.639, 14.794], [0.514, 0.659, 12.784], [0.986, 2.712, 8.677], [5.941, 8.342, 9.177], [6.418, 5.698, 6.577], [5.719, 9.681, 8.248], [3.68, 0.21, 10.166], [8.087, 2.613, 10.621], [4.353, 1.982, 8.255], [0.433, 1.247, 6.194], [5.031, 0.62, 6.146], [8.786, 10.09, 6.583], [0.491, 8.416, 11.334], [5.667, 0.65, 11.752], [3.709, 9.725, 12.665], [1.553, 7.498, 9.087], [9.752, 8.802, 6.32], [9.444, 0.815, 5.732], [1.853, 4.984, 5.755], [3.778, 5.147, 12.684], [0.027, 5.137, 10.391], [4.64, 10.04, 11.337], [0.687, 9.64, 12.353], [2.042, 1.269, 12.85], [8.492, 1.359, 11.582], [4.25, 2.898, 10.556], [0.121, 3.906, 9.324], [8.699, 10.322, 8.199], [7.544, 8.242, 9.454], [6.401, 4.534, 10.849], [3.29, 3.672, 12.962], [0.343, 6.455, 9.52], [1.974, 2.052, 9.821], [2.088, 3.343, 7.689], [0.943, 4.665, 11.625], [8.6, 9.506, 9.604], [4.917, 4.356, 10.192], [10.314, 0.87, 14.192], [7.905, 1.252, 13.074], [5.295, 6.881, 6.72], [6.184, 3.055, 14.79], [7.848, 0.574, 23.624], [7.52, 9.324, 21.81], [6.68, 5.833, 19.355], [7.788, 0.598, 18.038], [8.562, 5.314, 19.153], [10.289, 0.579, 23.573], [4.991, 9.331, 21.614], [3.703, 8.611, 18.439], [5.205, 2.226, 19.432], [1.158, 4.074, 22.099], [2.597, 4.073, 23.626], [5.038, 7.579, 23.572], [8.994, 5.824, 23.199], [1.97, 7.378, 16.121], [7.848, 4.074, 23.628], [2.271, 2.324, 21.811], [2.422, 1.159, 18.314], [6.715, 7.706, 16.349], [5.295, 5.29, 13.34], [3.178, 8.91, 16.55], [6.457, 0.604, 19.853], [2.598, 0.573, 23.625], [8.557, 7.174, 16.888], [1.024, 0.714, 19.918], [8.73, 0.698, 16.257], [7.52, 2.326, 21.812], [3.742, 5.824, 23.2], [3.743, 9.323, 23.199], [6.408, 4.076, 22.1], [3.702, 2.792, 18.102], [10.478, 5.673, 19.393], [0.293, 9.381, 19.434], [2.27, 9.324, 21.811], [0.839, 4.003, 19.95], [6.067, 4.0, 19.943], [0.795, 7.509, 19.893], [10.113, 8.989, 15.46], [6.101, 1.964, 17.496], [8.686, 2.2, 18.64], [9.082, 9.737, 18.749], [2.827, 6.197, 13.467], [0.265, 0.246, 16.067], [1.157, 0.574, 22.1], [8.994, 2.325, 23.201], [10.289, 4.08, 23.569], [10.243, 2.331, 21.615], [10.099, 5.846, 14.604], [7.849, 7.574, 23.625], [1.158, 7.574, 22.097], [8.993, 9.324, 23.2], [2.598, 7.573, 23.623], [10.242, 9.334, 21.614], [10.242, 5.833, 21.614], [5.211, 9.345, 19.383], [6.029, 6.18, 17.639], [7.301, 8.656, 14.654], [10.382, 7.078, 16.08], [2.27, 5.823, 21.811], [4.612, 2.327, 16.229], [6.408, 7.574, 22.099], [6.39, 9.368, 17.676], [6.407, 0.574, 22.099], [4.623, 7.819, 15.757], [7.521, 5.824, 21.813], [10.289, 7.579, 23.57], [6.293, 7.697, 20.02], [3.743, 2.323, 23.201], [4.993, 2.33, 21.617], [5.038, 4.078, 23.572], [5.039, 0.576, 23.571], [4.992, 5.833, 21.616], [10.276, 2.366, 19.648], [4.379, 4.462, 15.731], [7.851, 6.806, 12.983], [3.416, 6.263, 15.392], [2.008, 2.999, 11.773], [5.976, 1.69, 13.307], [2.233, 10.135, 14.922], [1.355, 9.776, 17.678], [0.905, 5.918, 13.175], [3.656, 0.56, 16.833], [3.927, 0.618, 19.632], [6.919, 5.636, 15.211], [0.276, 5.612, 17.478], [0.88, 1.855, 17.23], [8.748, 4.006, 16.6], [8.419, 10.25, 14.528]]}, "structure_after_r2SCAN": {"cell_angstrom": [10.5, 10.5, 29.0], "elements": "O Si O Si O O O Si Si Si Si O O O O O O O Si O O O O O O O O Si Si O O O Si Si Si Si O O O O O Si O Si Si O O Si O O O Si Si Si O O Si O O O O O O O O O O Si Si O O Si O O O Hf Hf O O O O Hf Hf O O Hf O O O Hf Hf O Hf O O O O O O Hf Hf Hf O Hf Hf O O O O O O O O O Hf Hf Hf O O O O Hf Hf O O O Hf O O Hf O Hf Hf O Hf O O O O Hf O O O O Mg O Ba Mg Mg Mg O O Mg O O O O O Ba Mg", "tags": "0001110010001000011100110010001011000011000011100001111111001111101111101221112211222212211111211122221112111111111222212222221111212121221222221111111111111111", "positions_angstrom": [[5.39, 8.342, 6.006], [2.246, 3.444, 6.09], [2.34, 6.485, 8.074], [3.31, 0.518, 13.683], [8.947, 5.119, 10.836], [4.484, 1.482, 14.257], [1.194, 2.421, 5.372], [0.856, 8.887, 6.588], [7.855, 4.108, 10.177], [4.861, 2.137, 6.704], [2.404, 6.354, 6.445], [0.125, 1.775, 7.697], [10.007, 8.953, 10.17], [1.341, 10.381, 6.151], [5.27, 7.155, 8.321], [6.27, 3.005, 6.716], [5.158, 4.375, 8.565], [4.099, 5.535, 10.98], [3.588, 1.714, 9.619], [5.296, 8.724, 10.629], [3.773, 2.955, 5.797], [7.704, 4.504, 8.6], [10.233, 1.462, 11.515], [10.492, 7.283, 12.124], [3.962, 6.274, 6.076], [1.108, 8.76, 8.186], [1.98, 8.14, 10.506], [6.443, 4.4, 7.569], [5.823, 9.786, 6.62], [7.312, 9.922, 6.031], [8.114, -0.009, 10.74], [1.628, 7.661, 5.85], [5.923, 4.912, 14.697], [0.673, 0.792, 12.663], [0.986, 2.712, 8.677], [5.941, 8.342, 9.177], [6.418, 5.698, 6.577], [5.719, 9.681, 8.248], [3.699, 0.225, 10.154], [8.17, 2.577, 10.511], [4.353, 1.982, 8.255], [0.433, 1.247, 6.194], [5.031, 0.62, 6.146], [8.786, 10.09, 6.583], [0.574, 8.51, 11.326], [5.713, 0.85, 11.609], [3.884, 9.859, 12.679], [1.553, 7.498, 9.087], [9.752, 8.802, 6.32], [9.444, 0.815, 5.732], [1.853, 4.984, 5.755], [3.938, 5.381, 12.665], [0.045, 5.139, 10.393], [4.738, 10.151, 11.306], [0.82, 9.734, 12.335], [2.22, 1.397, 12.671], [8.573, 1.348, 11.502], [4.066, 3.004, 10.521], [0.121, 3.906, 9.324], [8.699, 10.322, 8.199], [7.56, 8.228, 9.414], [6.402, 4.384, 10.857], [3.475, 3.905, 12.991], [0.344, 6.459, 9.514], [1.944, 1.998, 9.783], [2.088, 3.343, 7.689], [1.016, 4.72, 11.607], [8.617, 9.492, 9.598], [4.919, 4.381, 10.187], [10.541, 1.174, 14.065], [8.012, 1.32, 13.003], [5.295, 6.881, 6.72], [6.335, 3.322, 14.622], [8.163, 0.962, 23.527], [7.835, 9.712, 21.714], [6.951, 6.206, 19.305], [8.046, 0.96, 17.952], [8.846, 5.729, 19.099], [10.604, 0.967, 23.476], [5.306, 9.719, 21.518], [3.957, 8.939, 18.404], [5.467, 2.604, 19.331], [1.473, 4.462, 22.003], [2.912, 4.461, 23.529], [5.354, 7.967, 23.476], [9.309, 6.212, 23.103], [2.163, 7.728, 16.065], [8.163, 4.462, 23.531], [2.586, 2.712, 21.715], [2.67, 1.517, 18.207], [6.902, 8.046, 16.323], [5.463, 5.598, 13.257], [3.393, 9.228, 16.528], [6.73, 0.99, 19.748], [2.913, 0.961, 23.529], [8.766, 7.517, 16.801], [1.298, 1.103, 19.81], [8.96, 1.026, 16.164], [7.835, 2.714, 21.716], [4.058, 6.212, 23.104], [4.059, 9.711, 23.102], [6.723, 4.464, 22.004], [3.956, 3.133, 17.971], [10.774, 6.064, 19.316], [0.542, 9.764, 19.36], [2.585, 9.712, 21.714], [1.139, 4.387, 19.838], [6.378, 4.35, 19.838], [1.084, 7.901, 19.792], [10.294, 9.323, 15.342], [6.354, 2.3, 17.378], [8.97, 2.546, 18.547], [9.328, 10.087, 18.676], [2.958, 6.422, 13.412], [0.486, 0.591, 15.964], [1.472, 0.962, 22.003], [9.309, 2.713, 23.104], [10.604, 4.468, 23.473], [10.558, 2.72, 21.519], [10.256, 6.097, 14.584], [8.164, 7.962, 23.528], [1.473, 7.963, 22.001], [9.308, 9.712, 23.103], [2.913, 7.961, 23.527], [10.557, 9.722, 21.517], [10.557, 6.221, 21.517], [5.466, 9.719, 19.315], [6.295, 6.479, 17.574], [7.462, 8.91, 14.586], [10.581, 7.408, 15.982], [2.585, 6.211, 21.714], [4.84, 2.614, 16.13], [6.723, 7.962, 22.003], [6.636, 9.723, 17.585], [6.722, 0.962, 22.002], [4.818, 8.121, 15.712], [7.836, 6.212, 21.717], [10.604, 7.968, 23.474], [6.584, 8.089, 19.924], [4.058, 2.712, 23.105], [5.308, 2.718, 21.52], [5.353, 4.466, 23.476], [5.354, 0.964, 23.475], [5.307, 6.221, 21.519], [10.544, 2.76, 19.572], [4.589, 4.775, 15.653], [7.986, 7.054, 12.972], [3.594, 6.571, 15.35], [2.287, 3.188, 11.736], [6.115, 1.89, 13.183], [2.401, 10.43, 14.875], [1.594, 10.132, 17.589], [1.044, 6.03, 13.147], [3.915, 0.859, 16.744], [4.194, 0.996, 19.524], [7.12, 5.882, 15.122], [0.513, 5.984, 17.394], [1.166, 2.195, 17.061], [8.93, 4.43, 16.594], [8.632, 10.451, 14.516]]}, "run_times": ["melt and quench of 2 cells with the learned potential PET-MAD, 64 runs (160 atoms): 1,922 to 4,741 s each on 4 vCPUs (AMD EPYC, Intel Xeon).", "r²SCAN relaxation, 128 runs (160 atoms): 96 to 1,049 s each on 16 vCPUs (AMD EPYC, Intel Xeon).", "HSE06 single point, 4 runs (160 atoms): 416 to 700 s each on 16 vCPUs (AMD EPYC, Intel Xeon)."]}